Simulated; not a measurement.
{"formula": "V2O3F3", "space_group": "P1", "property": "surface energy and band edges", "of": {"face": "(0 1 -1)", "terminations": ["VOF, with F at 0.40 Å, VOF at 0.69 Å and O at 1.09 Å beneath it as cut", "F, with VOF at 0.33 Å, F at 0.69 Å and O at 0.91 Å beneath it as cut"]}, "method": {"name": "r²SCAN+U (U = 1 eV on V) on a slab", "program": "dft"}, "notes": ["The cut breaks 7.1 V–F (1.94 to 2.13 Å) and 2.9 V–O (1.90 Å) bonds per nm², for the two new faces together.", "The slab's two sides differ, so its energy and stress are their means, and any pair of numbers is in the order of the terminations.", "With a U, the d or f electrons at a face may have several states, and no other was sought.", "The slab is bare and stoichiometric. A learned potential (PET-OMat) chose its cut.", "The remaining notes are on the crystal's structure and ground state.", "r²SCAN+U can choose the wrong magnetic order, or give one to a crystal that really has none.", "A U can give moments to a compound with one d electron that really has none, as it does the metal SrVO₃, and VO₂, whose ions really pair."], "caution": "Some of these results are doubtful; see the notes after them.", "structure": {"cell": {"a": 5.115, "b": 5.159, "c": 12.969, "alpha": 90.03, "beta": 90.36, "gamma": 119.58}, "sites": [["V", "1a", 0, 0, 0], ["V", "1a", 0.0187, 0.002, 0.4947], ["V", "1a", 0.3248, 0.6355, 0.8377], ["V", "1a", 0.3983, 0.6667, 0.3248], ["V", "1a", 0.7056, 0.3033, 0.655], ["V", "1a", 0.7373, 0.3437, 0.172], ["O", "1a", 0.0195, 0.4374, 0.2545], ["O", "1a", 0.0618, 0.5898, 0.7571], ["O", "1a", 0.1563, 0.3508, 0.9184], ["O", "1a", 0.3949, 0.1112, 0.5905], ["O", "1a", 0.5962, 0.5869, 0.246], ["O", "1a", 0.7295, 0.9159, 0.4186], ["O", "1a", 0.7409, 0.7885, 0.9186], ["O", "1a", 0.8172, 0.0989, 0.0829], ["O", "1a", 0.9518, 0.2473, 0.5897], ["F", "1a", 0.1527, 0.758, 0.4256], ["F", "1a", 0.3123, 0.9247, 0.9209], ["F", "1a", 0.311, 0.3419, 0.4198], ["F", "1a", 0.4012, 0.2574, 0.0816], ["F", "1a", 0.4422, 0.0114, 0.2521], ["F", "1a", 0.4932, 0.4619, 0.7548], ["F", "1a", 0.6331, 0.03, 0.7586], ["F", "1a", 0.8069, 0.6765, 0.5922], ["F", "1a", 0.985, 0.6836, 0.0815]], "relaxed_in": "r²SCAN+U (U = 1 eV on V)", "starting_structure": "a calculated one from the Materials Project", "slab": {"atoms": 144, "thickness_A": 25.5, "surface_cell": {"a": 5.11, "b": 13.93, "gamma": 100.3}}}, "values": {"mean_surface_energy_J_per_m2": null, "ionisation_energy_eV": null, "electron_affinity_eV": null}, "ground_state": {"method": "r²SCAN+U", "program": "dft", "energy_above_hull_meV_per_atom": 11, "magnetic_order": "antiferromagnetic"}, "notes_on_the_results": {"notes": ["Those differ slightly, which adds to the error of any difference between the runs, and can by itself fail a check.", "As cut, the slab has an electric field inside, from a polar cut or from charge that passes between its sides, and it wasn't relaxed. Another termination of this face needn't have one. Such a field tilts a slab's levels, and makes its energy depend on its thickness. So its figures are unreliable, and none is given as a value.", "The remaining notes are on the crystal's structure and ground state.", "Another structure of this formula, one built by analogy in space group P-1, is large and not calculated here, and lies about 6 meV per atom below the crystal by learned potentials' estimate. The estimate rests on a structure that a learned potential relaxed, and DFT didn't."], "on_the_method": {"known_error": "None applies, since it gives no value."}}, "run_times": {"this_property": ["The learned potential PET-OMat, first guess at the structure, which DFT may not use (48 atoms): 12 s on 4 vCPUs (Intel Xeon).", "The learned potential PET-OMat, screening and relaxations of candidate slabs, 8 runs: from 8 s (at most 96 atoms) to 27 min (at most 200 atoms, 13 faces) on 16 vCPUs (AMD EPYC), summing to 60 min.", "r²SCAN+U single point, 11 runs (spin-polarised): from 22 s (48 atoms, 24 k-points) to 11 min (48 atoms, 396 k-points) on 16 vCPUs, summing to 48 min.", "r²SCAN+U single point, 2 runs (spin-polarised, cell with vacuum): 18 min (96 atoms, 77 k-points) and 91 min (240 atoms, 22 k-points) on 32 vCPUs.", "r²SCAN+U single point, with its SCF unconverged, 4 runs (spin-polarised, cell with vacuum): from 70 min (240 atoms, 4 k-points) to 4.6 h (96 atoms, 77 k-points) on 32 vCPUs, summing to 10 h.", "r²SCAN+U single point, out of memory, 4 runs (spin-polarised, cell with vacuum): from 24 s (96 atoms, 77 k-points) to 50 s (240 atoms, 4 k-points) on 32 vCPUs (Intel Xeon), summing to 2.5 min.", "r²SCAN+U single point, 6 runs (spin-polarised, cell with vacuum): from 37 min (144 atoms, 8 k-points) to 3.6 h (144 atoms, 44 k-points) on 32 vCPUs, summing to 11 h.", "r²SCAN+U single point with band energies (48 atoms, 16 k-points, bands at 1 k-point, spin-polarised): 18 s on 16 vCPUs (AMD EPYC).", "HSE06 single point with band energies (48 atoms, 16 k-points, bands at 2 k-points, spin-polarised): 1.7 min on 32 vCPUs (AMD EPYC).", "Together these used 750 vCPU-hours.", "These runs were for 7 cuts of its faces together."]}}